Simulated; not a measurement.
{"formula": "Y2MnSe4", "space_group": "Fd-3m", "property": "infrared spectrum", "method": {"name": "r²SCAN+rVV10, from the harmonic vibrations at Γ and the Born charges, with those charges from Berry phases, and with the electronic permittivity in PBEsol+U (U = 3.9 eV on Mn)", "program": "dft", "known_error": "In our tests of r²SCAN on 200 measured infrared and Raman lines of 41 crystals, half of the frequencies were within 1.6% and nine in ten within 7%, soft ones worst, but no intensity was compared with a measurement; none of those tests was on a magnet."}, "notes": ["By symmetry, the optical modes are A1g + Eg + 3T2g, seen in Raman spectra alone; 4T1u, seen in infrared spectra alone; and 2A2u + 2Eu + T1g + 2T2u, seen in neither.", "Only a few kinds of bond are examined in naming a mode's motion, so it may also stretch others.", "The magnetic order has less symmetry than the atoms, and the modes are averaged over its domains, so any splitting that it causes is left out.", "The lines are at their harmonic, transverse frequencies. Stability away from Γ wasn't calculated. Intensities are areas, averaged over directions and for a mole of the formula as it's written. A relative one has the largest as 100, and is null where symmetry forbids the line. Only the main shares of the kinetic energy are given.", "The remaining notes are on the crystal's structure and ground state.", "Without a U, the gap in r²SCAN+rVV10 of a compound with moments on an open d shell can be several times too narrow.", "r²SCAN+rVV10 can choose the wrong magnetic order, or give one to a crystal that really has none."], "caution": "Some of these results are doubtful; see the notes after them.", "values": {"infrared_active_lines": 4, "strongest_line_cm-1": 156, "its_intensity_km_per_mol": 1188, "total_intensity_km_per_mol": 2148, "highest_polar_longitudinal_frequency_cm-1": 249, "lines": [{"frequency_cm-1": 48, "symmetry": "T2u", "relative_intensity": null, "raman_active": false, "kinetic_energy": "Se 51%, Y 49%"}, {"frequency_cm-1": 80, "symmetry": "T1u", "relative_intensity": 2, "raman_active": false, "kinetic_energy": "Se 53%, Mn 25%, Y 22%"}, {"frequency_cm-1": 88, "symmetry": "Eu", "relative_intensity": null, "raman_active": false, "kinetic_energy": "Y 53%, Se 47%"}, {"frequency_cm-1": 112, "symmetry": "T2g", "relative_intensity": null, "raman_active": true, "kinetic_energy": "Mn 51%, Se 49%"}, {"frequency_cm-1": 121, "symmetry": "T1g", "relative_intensity": null, "raman_active": false, "kinetic_energy": "Se 100%"}, {"frequency_cm-1": 122, "symmetry": "Eg", "relative_intensity": null, "raman_active": true, "kinetic_energy": "Se 100%"}, {"frequency_cm-1": 154, "symmetry": "T2g", "relative_intensity": null, "raman_active": true, "kinetic_energy": "Se 95%"}, {"frequency_cm-1": 156, "symmetry": "T1u", "relative_intensity": 100, "raman_active": false, "kinetic_energy": "Y 66%, Se 34%"}, {"frequency_cm-1": 158, "symmetry": "T2u", "relative_intensity": null, "raman_active": false, "kinetic_energy": "Y 51%, Se 49%"}, {"frequency_cm-1": 169, "symmetry": "A2u", "relative_intensity": null, "raman_active": false, "kinetic_energy": "Se 74%, Y 26%"}, {"frequency_cm-1": 171, "symmetry": "Eu", "relative_intensity": null, "raman_active": false, "kinetic_energy": "Se 53%, Y 47%"}, {"frequency_cm-1": 191, "symmetry": "T1u", "relative_intensity": 43, "raman_active": false, "kinetic_energy": "Mn 64%, Se 25%", "motion": "stretches Mn–Se"}, {"frequency_cm-1": 203, "symmetry": "A1g", "relative_intensity": null, "raman_active": true, "kinetic_energy": "Se 100%"}, {"frequency_cm-1": 205, "symmetry": "T2g", "relative_intensity": null, "raman_active": true, "kinetic_energy": "Se 56%, Mn 44%", "motion": "stretches Mn–Se"}, {"frequency_cm-1": 216, "symmetry": "T1u", "relative_intensity": 35, "raman_active": false, "kinetic_energy": "Y 70%, Se 30%"}, {"frequency_cm-1": 238, "symmetry": "A2u", "relative_intensity": null, "raman_active": false, "kinetic_energy": "Y 74%, Se 26%"}]}, "structure": {"origin_choice": 2, "cell": {"a": 11.53}, "sites": [["Y", "16c", 0, 0, 0], ["Mn", "8b", 0.375, 0.375, 0.375], ["Se", "32e", 0.247, 0.247, 0.247]], "relaxed_in": "r²SCAN+rVV10", "starting_structure": "a calculated one, made by putting other elements into a structure from the Materials Project or the Crystallography Open Database and relaxing it with the learned potential PET-OMat"}, "ground_state": {"method": "r²SCAN+rVV10", "program": "dft", "energy_above_hull_meV_per_atom": 20, "magnetic_order": "antiferromagnetic"}, "notes_on_the_results": {"notes": ["HSE06 gave no electronic permittivity. The response to a field didn't converge with the k-points of our usual mesh, and no finer one was run. So PBEsol stood in for HSE06, with a U of 3.9 eV on Mn. In our tests PBEsol+U's value was 8 to 34% above HSE06's in seven magnets, and 81% in one with a narrow gap, so it doesn't compare well with another crystal's in HSE06.", "The Born charges, as means over directions and each element's atoms, are 3.67 for Y, 2.49 for Mn and −2.46 for Se. A flat surface's strongest phonon polariton, at which the permittivity is −1, lies at 243 cm⁻¹, and most of its motion is that of lines of higher frequency than the one at 156 cm⁻¹."]}, "run_times": {"this_property": ["r²SCAN+rVV10 finite-difference Γ-point phonons with their ground state (28 atoms, 36 k-points, spin-polarised): 15 min on 16 vCPUs (AMD EPYC).", "r²SCAN+rVV10 single point with Berry-phase polarisation, 16 runs (28 atoms, 48 k-points, spin-polarised): 32 to 75 s each on 16 vCPUs (AMD EPYC), summing to 16 min.", "HSE06 single point (28 atoms, 8 k-points, spin-polarised): 1.7 min on 16 vCPUs (AMD EPYC).", "HSE06 DFPT permittivity and Born charges with their ground state (28 atoms, 8 k-points, spin-polarised): 62 min on 32 vCPUs (AMD EPYC).", "PBEsol+U single point (28 atoms, 18 k-points, spin-polarised): 24 s on 4 vCPUs (AMD EPYC).", "PBEsol+U single point (28 atoms, 64 k-points, spin-polarised): 33 s on 16 vCPUs (AMD EPYC).", "PBEsol+U single point with band energies, 2 runs (28 atoms, 64 k-points, spin-polarised): 29 s (bands at 5 k-points) and 52 s (bands at 44 k-points) on 16 vCPUs (AMD EPYC).", "PBEsol+U DFPT permittivity and Born charges with their ground state (28 atoms, 36 k-points, further k-points of its own for the field's response, spin-polarised): 3.5 min on 16 vCPUs (AMD EPYC).", "Together these used 43 vCPU-hours."]}}